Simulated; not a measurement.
{"formula": "Cu2CdSiS4", "space_group": "Pmn2_1", "property": "relaxed structure and ground state", "method": {"name": "PBE+D3", "program": "dft", "in_general": "The crystal is relaxed with density functional theory in a plane-wave PAW code, using PBE+D3, with spin. That is PBE, a GGA functional, with the D3(BJ) correction for dispersion forces. DFT starts from a learned potential's guess (PET-MAD or PET-OMat) where that lies near the starting structure, and from the starting structure too where the guess goes far. A few collinear magnetic orders are tried wherever a moment survives, and the relaxation keeps the starting symmetry unless such an order lowers it. All this is at 0 K, for perfectly ordered crystals, without zero-point energy, spin–orbit coupling or a Hubbard U."}, "values": {"volume_Å3_per_atom": 18.81, "density_g_per_cm3": 4.37, "formation_energy_eV_per_atom": -0.528, "band_gap_eV": 1.12, "least_direct_gap_eV": 1.12, "magnetic_order": "none"}, "structure": {"cell": {"a": 7.566, "b": 6.398, "c": 6.218}, "sites": [["Cu", "4b", 0.2483, 0.1757, 0], ["Cd", "2a", 0, 0.3481, 0.4972], ["Si", "2a", 0, 0.6808, 0.9923], ["S", "2a", 0, 0.3566, 0.9031], ["S", "2a", 0, 0.7101, 0.3362], ["S", "4b", 0.2252, 0.8417, 0.8639]], "relaxed_in": "PBE+D3", "starting_structure": "a calculated one from the Materials Project", "before_relaxation": {"space_group": "Pmn2_1", "cell": {"a": 7.661, "b": 6.495, "c": 6.284}, "sites": [["Cu", "4b", 0.2482, 0.1756, 0], ["Cd", "2a", 0, 0.349, 0.497], ["Si", "2a", 0, 0.6812, 0.993], ["S", "2a", 0, 0.3594, 0.9047], ["S", "2a", 0, 0.7099, 0.3356], ["S", "4b", 0.2239, 0.8411, 0.8655]]}}, "notes_on_the_results": {"notes": ["Relaxed Cu₂CdSiS₄: space group Pmn2_1, 16 atoms in the primitive cell, 18.81 Å³ per atom, 4.37 g/cm³", "Neighbours: Cu has 4 S at 2.27 to 2.30 Å [CuS₄ tetrahedron, angles 101 to 114°]. Cd has 4 S (2 at 2.52 and 2 at 2.55 Å) [CdS₄ tetrahedron]. Si has 4 S (2 at 2.14 and 2 at 2.15 Å) [SiS₄ tetrahedron, angles 105 to 112°]. S1 has 1 Si at 2.15 Å, 2 Cu at 2.29 Å and 1 Cd at 2.52 Å. S2 has 1 Si at 2.15 Å, 2 Cu at 2.28 Å and 1 Cd at 2.52 Å. S3 has 1 Si at 2.14 Å, 2 Cu at 2.27 and 2.30 Å and 1 Cd at 2.55 Å. The shortest Cu–Cd distance is 3.59 Å, Cu–Si 3.68 Å, Cd–Si 3.74 Å and Cu–Cu 3.76 Å.", "Formation energy: −0.528 eV per atom, from fcc Cu (space group Fm-3m), hcp Cd (space group P6_3/mmc), Si (space group Fd-3m) and orthorhombic S₈ (space group Fddd).", "Magnetism: no moments survive from a start with parallel spins.", "Band gap (PBE+D3): 1.12 eV, direct, at Γ."]}, "run_times": {"this_calculation": ["PBE+D3 single point, 2 runs (16 atoms): 15 s (36 k-points, spin-polarised) and 21 s (150 k-points) on 4 vCPUs (AMD EPYC).", "PBE+D3 relaxation (16 atoms, 36 k-points, 5 steps): 16 s on 4 vCPUs (AMD EPYC).", "PBE+D3 single point with band energies, 2 runs (16 atoms, 36 k-points): 20 s (bands at 4 k-points) and 27 s (bands at 72 k-points) on 4 vCPUs (AMD EPYC).", "s-dftd3, D3 dispersion energies at several volumes (16 atoms): 1 s on 4 vCPUs (AMD EPYC).", "Together these used 6.7 vCPU-minutes."]}}